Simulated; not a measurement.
{"formula": "BaAgRu2O8", "space_group": "C2/m", "property": "lattice thermal conductivity", "of": {"temperature_K": 300}, "method": {"name": "harmonic phonons by finite displacements in r²SCAN", "program": "Our DFT code for the forces and phonopy 4.13 for the interpolation, with our own scripts for the force constants and sums", "known_error": "In our tests of r²SCAN, 11 of 136 crystals with a measured structure had an imaginary mode, and in 7 crystals whose lowest mode was at 20i to 73i cm⁻¹, VASP's lay within 9 cm⁻¹ of it."}, "notes": ["The electrons are smeared by 0.15 eV, which weakens any anomaly that comes from the Fermi surface.", "The k-points can move a metal's low modes far: in our tests a denser mesh raised one by half in one metal, and made a large imaginary one real in another.", "The spectrum is that of this magnetic state, and weak moments that the real metal lacks could hide an instability.", "The remaining notes are on the crystal's structure and ground state.", "Without a U, r²SCAN can turn an insulating oxide or halide with moments into a metal.", "r²SCAN can give a metal moments that are too large, or that the real one lacks, and can choose the wrong order."], "caution": "Some of these results are doubtful; see the notes after them.", "structure": {"cell": {"a": 8.327, "b": 6.044, "c": 8.076, "beta": 95.94}, "sites": [["Ag", "2a", 0, 0, 0], ["Ba", "2c", 0, 0, 0.5], ["Ru", "4i", 0.3987, 0, 0.2266], ["O", "4i", 0.2656, 0, 0.0459], ["O", "4i", 0.3106, 0, 0.4162], ["O", "8j", -0.0123, 0.2545, 0.7739]], "relaxed_in": "r²SCAN", "starting_structure": "a calculated one from the Alexandria database"}, "values": {"conductivity_W_per_m_K": null}, "ground_state": {"method": "r²SCAN", "program": "our DFT code", "energy_above_hull_meV_per_atom": 92, "magnetic_order": "ferromagnetic", "kind_of_order_is_decided_in_this_method": false}, "notes_on_the_results": {"notes": ["No conductivity was calculated, since the Boltzmann equation needs every phonon to be real.", "The imaginary modes weren't calculated again with more k-points, although too few can make one where the bands are steep.", "There are imaginary modes at 6 of the 6 wavevectors that were calculated. The lowest calculated mode is 73i cm⁻¹ at Γ. It has 69% of its kinetic energy on O and 26% on Ba, and moves the atoms mostly along b. O moves furthest. So in r²SCAN the crystal would distort at 0 K, but that functional can invent such a mode in a magnetic metal. In our test it gave a stable ferromagnet (hcp Co) a mode of about 250i cm⁻¹ in two codes, where PBEsol has a real one at 266 cm⁻¹.", "The remaining notes are on the crystal's structure and ground state.", "The magnetic order is undecided, since the lowest states are too close to rank with confidence.", "The ground state leaves out spin–orbit coupling, which is strong on Ru, and can change or remove the moments, and with them the order and any gap."]}, "run_times": {"this_property": ["Our DFT code, r²SCAN single point, 101 runs (spin-polarised): from 28 s (12 atoms, 384 k-points) to 2.1 min (24 atoms, 192 k-points) on 16 vCPUs (AMD EPYC), summing to 2.5 h.", "phonopy, phonon spectrum and thermal properties from given force constants (12 atoms): 2 s on 4 vCPUs (AMD EPYC).", "phonopy, phonon density of states from given force constants (12 atoms): 2 s on 4 vCPUs (AMD EPYC).", "Together these used 40 vCPU-hours."]}}